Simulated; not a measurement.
{"formula": "Sr2In2O5", "space_group": "C2/m", "property": "point defect", "of": {"defect": "Cl on O's site", "site": ["O", "2a", 0, 0, 0]}, "method": {"name": "r²SCAN supercell at one k-point, searched from several starting structures in PBEsol, relaxed in VASP, given its energies by single points in our DFT code, corrected for its size, and set against HSE06's band edges", "program": "VASP 6.6.1 for the supercells' structures, with our DFT code for their energies, our DFT code for the band edges and the permittivity, and pydefect 0.10.1 for the correction", "known_error": "Twenty donors' levels were 0.15 eV from measured ones on average, but the seven deeper than 0.1 eV were 0.4 off and the worst 1.4; formation energies were 0.5 eV off for Schottky and Frenkel pairs, nearly all in halides, and a like calculation of neutral oxygen vacancies was 0.8 eV off. All those tests but the oxygen vacancies' had VASP's energies for the supercells, and not our DFT code's. The cells weren't relaxed again in our DFT code, which would usually change the energies only slightly."}, "notes": ["Charges from +1 to −1 were calculated, in a supercell of 72 atoms whose images lie 10.6 Å apart. There, at one mean-value k-point, away from Γ, VASP relaxed twelve defect structures with PBEsol, and then, with r²SCAN, the best at each charge that the defect held. A relaxation stops, often at its first step in the second functional, once it is predicted to gain under 4 meV more in the first or 8 meV in the second, and that gain is counted. One that runs out of steps may have up to 50 meV left. The size correction (after Kumagai and Oba) uses a static permittivity of 10.8 to 18.6 by axis. Of three sites it is on the one that is lowest at a charge of +1, by 0.22 and 0.35 eV in PBEsol. Its other charges were started only there, and on another site its levels may differ.", "The remaining notes are on the crystal's structure and ground state.", "The gap of an oxide of Zn, Cd, In or tetravalent Sn in r²SCAN is often half the real one."], "caution": "Some of these results are doubtful; see the notes after them.", "structure": {"cell": {"a": 11.621, "b": 4.124, "c": 6.694, "beta": 123.84}, "sites": [["Sr", "4i", 0.3756, 0, 0.7252], ["In", "4i", 0.1117, 0, 0.8079], ["O", "2a", 0, 0, 0], ["O", "4i", 0.122, 0, 0.4998], ["O", "4i", 0.3497, 0, 0.0836]], "relaxed_in": "r²SCAN", "starting_structure": "a calculated one from the Alexandria database"}, "values": {"host_band_gap_eV": 3.03, "stable_charges": [1, 0], "further_charges_may_be_stable": true, "transition_levels": [{"charges": "+1/0", "above_valence_band_eV": 3.01, "below_conduction_band_eV": 0.02, "kind": "shallow donor"}], "formation_energy_with_fermi_level_at_valence_band_top_eV": {"+1": -0.44, "0": 2.57}, "formation_energy_with_fermi_level_in_mid_gap_eV": 1.07, "growth_for_these_energies": {"favours_the_defect": "most", "chemical_potentials_from_elements_at_0_K_eV": {"Cl": -3.02, "O": -3.25}, "in_equilibrium_with": ["the phases into which the crystal would decompose, in its place", "elemental In", "solid SrO from the Materials Project", "solid SrIn₂O₄ from the Materials Project", "solid Sr₄OCl₆ from the Materials Project"]}}, "ground_state": {"method": "r²SCAN", "program": "our DFT code", "energy_above_hull_meV_per_atom": 87, "magnetic_order": "none"}, "notes_on_the_results": {"notes": ["Aligned by the mean electrostatic potential, HSE06's valence-band top lies 0.64 eV below r²SCAN's, and its conduction-band bottom 0.17 eV above r²SCAN's, whose gap is 2.22 eV with the supercell's settings. Unless it is said below, a deep level stays put while those edges move, so its depth changes by that edge's shift.", "The formation energies and levels are from single points in our DFT code with r²SCAN, at the same k-point, on the structures that VASP relaxed: the perfect cell's and the defect's at a charge of +1. The elements' energies are our DFT code's too, as the chemical potentials are. The structures, the spins, the orbitals that decide which states count and the band masses are VASP's. So are r²SCAN's own gap and band edges above.", "The level (+1/0) is shallow: no deeper state of its electron was found by a search that began in PBEsol, and a hydrogen-like model with a calculated band mass of 0.3 free-electron masses binds it by roughly 0.022 eV.", "At a charge of +1, it has 2 In at 2.55 Å, 4 Sr at 2.78 Å and 6 O at 2.82 to 2.93 Å, where O had 2 In at 2.28 Å, 4 Sr at 2.60 Å and 6 O at 2.81 to 2.95 Å.", "These energies put the crystal 87 meV per atom above its competing phases of other formulas, so it is taken as level with them, which narrows the chemical potentials' range or fixes them.", "At a charge of −1 the extra electrons spread widely from each of the search's usual starting structures that settled in PBEsol, whose conduction band lies too low. So four distorted starting structures were relaxed again at a k-point where that band lies 0.81 eV higher. None gave a settled structure with those electrons localised in the gap. A DX centre isn't ruled out.", "Cl₂ and O₂ are taken as no richer than at 1000 K and 1 bar, and all else is at 0 K. With the Fermi level less than 0.44 eV above the valence-band top its energy is below zero, so it would form until it had pushed the Fermi level back. No growth is in equilibrium with so unstable a crystal. Its own atoms' chemical potentials are on average 0.09 eV higher than those that are used, and one element's may be many times that, which would shift the formation energies, but not the levels.", "Only the nearest neighbours are listed, so longer bonds may be left out. HSE06 often makes so wide a gap too narrow, by a few tenths of an eV or, in the widest, by over 2 eV, so levels may lie further from one edge or both than is given, and one just inside the true gap may be missed. The edges' error also passes into the formation energies of charged states, and of those with a shallow or localised carrier.", "The remaining notes are on the crystal's structure and ground state.", "Another structure of this formula, a measured one (COD 2002271) in space group Ima2, lies 41 meV per atom below the crystal."]}, "run_times": {"this_property": ["Our DFT code, r²SCAN single point (9 atoms, 72 k-points): 4 s on 4 vCPUs (AMD EPYC).", "Our DFT code, HSE06 single point with band energies (9 atoms, 72 k-points, bands at 3 k-points): 80 s on 16 vCPUs (Intel Xeon).", "Our DFT code, r²SCAN single point with band energies (9 atoms, 135 k-points, bands at 4 k-points): 4 s on 4 vCPUs (AMD EPYC).", "Our DFT code, r²SCAN DFPT Γ-point phonons, permittivity and Born charges with their ground state (9 atoms, 120 k-points, further k-points of its own for the field's response): 32 s on 16 vCPUs (AMD EPYC).", "pydefect, finite-size charge corrections, 12 runs: 2 to 3 s each on 4 vCPUs (AMD EPYC), summing to 28 s.", "Our DFT code, r²SCAN single point, 2 runs (72 atoms, 1 k-point): 21 s (charged cell) and 29 s on 4 vCPUs (Intel Xeon).", "Its runs, timed or not, include those on the perfect crystal, and any on an element, but not those behind its hull of competing phases."]}}